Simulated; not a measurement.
{"formula": "InOF", "space_group": "P4_12_12", "property": "relaxed structure and formation energy", "method": {"name": "r²SCAN", "program": "dft", "known_error": "On oxides and halides in our tests, it missed measured formation enthalpies by 0.07 eV per atom and volumes by 1% on average. Its competing phases and elements may have used any of our builds. Put on one zero, their energies agreed within 0.13 meV per atom in nine of ten, but about one magnetic run in fifty ended in another state."}, "notes": ["A learned potential took the relaxation's first steps, and DFT finished it. No distortion of lower symmetry was looked for, except any that an order of spins or orbitals brings, so the crystal may be unstable against one.", "The hull is built from a list of measured and predicted phases of these elements, in the same method. Most of those were relaxed by a learned potential and then loosely by DFT, which in a few left the potential's cell as it was.", "The formation energy is relative to tetragonal In, O₂ molecules and F₂ molecules.", "The gap of an oxide of Zn, Cd, In or tetravalent Sn in r²SCAN is often half the real one."], "structure": {"cell": {"a": 4.989, "c": 6.591}, "sites": [["In", "4a", 0.0321, 0.0321, 0], ["O", "4a", 0.3275, 0.3275, 0], ["F", "4a", 0.7112, 0.7112, 0]], "relaxed_in": "r²SCAN", "before_relaxation": {"source": "a calculated one from the Open Quantum Materials Database", "space_group": "P4_12_12", "cell": {"a": 4.976, "c": 6.626}, "sites": [["In", "4a", 0.0319, 0.0319, 0], ["O", "4a", 0.3276, 0.3276, 0], ["F", "4a", 0.7123, 0.7123, 0]]}}, "values": {"formation_energy_eV_per_atom": -2.25, "energy_above_hull_meV_per_atom": 54, "cohesive_energy_eV_per_atom": 4.29, "band_gap_eV": 2.04, "gap_is_direct": true, "least_direct_gap_eV": 2.04, "density_g_per_cm3": 6.06, "volume_Å3_per_atom": 13.67, "magnetic_order": "none", "dimensions_of_bonding": 3, "is_polar": false, "nearest_neighbours_Å": {"In–O": 2.06, "In–F": 2.23}, "neighbours": {"In": "3 O (2 at 2.06 and 1 at 2.08 Å) and 3 F (2 at 2.23 and 1 at 2.26 Å)", "O": "3 In (2 at 2.06 and 1 at 2.08 Å)", "F": "3 In (2 at 2.23 and 1 at 2.26 Å)"}, "shortest_distances_of_other_pairs_Å": {"In–In": 3.33}, "lowest_mixture_of_other_formulas": [{"formula": "In2OF4", "space_group": "C2/c", "share_of_atoms": 0.583, "formation_energy_eV_per_atom": -2.588, "structure_is_from": "our own calculations"}, {"formula": "In2O3", "space_group": "Ia-3", "share_of_atoms": 0.417, "formation_energy_eV_per_atom": -1.851, "structure_is_from": "the Materials Project"}], "energy_above_that_mixture_meV_per_atom": 31}, "measured": ["Measured on InOF (Fddd): density 6.6 g/cm³.", "Measured on InOF (Fddd): volume 12.48 Å³/atom (diffraction)."], "notes_on_the_results": {"notes": ["Through its 3 O and 3 F, In shares edges with 2 In, and corners with 8 In (In–O/F–In 126 to 132°).", "The crystal lies 54 meV per atom above another structure of this formula, one from the Materials Project in space group Fddd. That structure has a formation energy of −2.304 eV per atom and 12.6 Å³ per atom, and is listed with 12 atoms in its primitive cell. On its own mesh of k-points, that structure's gap is 2.1 eV in r²SCAN.", "No moments survive from a start with parallel spins.", "The band gap is direct, at Γ."]}, "run_times": {"relaxation_and_ground_state": ["The learned potential PET-MAD, first guess at the structure, which DFT may not use (12 atoms): 11 s on 4 vCPUs (AMD EPYC).", "r²SCAN single point, 2 runs (12 atoms): 11 s (64 k-points, spin-polarised) and 12 s (256 k-points) on 4 vCPUs (AMD EPYC).", "r²SCAN relaxation (12 atoms, 64 k-points, 6 steps): 11 s on 4 vCPUs (AMD EPYC).", "r²SCAN single point with band energies, 2 runs (12 atoms, 64 k-points): 7 s (bands at 3 k-points) and 16 s (bands at 61 k-points) on 4 vCPUs (AMD EPYC).", "Together these used 4.5 vCPU-minutes."]}}